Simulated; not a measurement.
{"formula": "Zn2P2S6", "space_group": "R-3", "property": "spin–orbit splittings at the band edges", "method": {"name": "r²SCAN with spin–orbit coupling", "program": "dft", "known_error": "In our tests on 11 semiconductors with no atom heavier than tellurium, r²SCAN's split-off energies were typically 5% under the measured ones (in Carrier and Wei, arXiv:cond-mat/0403409), while its gaps are usually too narrow, and its spin splittings have had only one test against measurement (Sakano et al., arXiv:1205.3005)."}, "notes": ["The bands, and so the gap, were made self-consistent with spin–orbit coupling, with no atom moved.", "The crystal has an inversion, which with time reversal keeps every level twofold, so no band's spins are split.", "Coordinates of k are in the reciprocal axes of the conventional cell.", "The remaining notes are on the crystal's structure and ground state.", "The gap in r²SCAN+rVV10 is typically 20 to 30% too narrow, by our tests."], "values": {"r²SCAN_gap_without_the_coupling_eV": 2.57, "r²SCAN_gap_with_the_coupling_eV": 2.57, "valence_top_at": "near k = (0.33, 0.33, 0)", "conduction_bottom_at": "Γ", "valence_spin_splitting_meV": 0, "valence_spin_splitting_coefficient_α_eV_Å": 0, "conduction_spin_splitting_meV": 0, "conduction_spin_splitting_coefficient_α_eV_Å": 0}, "measured": ["Measured on ZnPS3 (C2/m): band gap 3.4 eV.", "Measured on ZnPS3 (C2/m): optical gap 3.3 eV (taking the gap as direct, at room temperature, from a Tauc plot of absorption, on a single crystal).", "Measured on ZnPS3 (C2/m): optical gap 3.4 eV."], "structure": {"cell": {"a": 5.946, "c": 19.301}, "sites": [["Zn", "6c", 0, 0, 0.167], ["P", "6c", 0, 0, 0.4431], ["S", "18f", 0.0009, 0.3315, 0.5827]], "relaxed_in": "r²SCAN+rVV10", "starting_structure": "a calculated one from the Open Quantum Materials Database"}, "ground_state": {"method": "r²SCAN+rVV10", "program": "dft", "energy_above_hull_meV_per_atom": 0, "magnetic_order": "none"}, "notes_on_the_results": {"notes": ["Without the coupling, neither edge is a threefold level that lies clear of the other bands, so no split-off energy is given."]}, "run_times": {"this_property": ["r²SCAN single point, 2 runs (10 atoms): 6 s (4×4×4 k-mesh) and 9 s (200 k-points) on 4 vCPUs (AMD EPYC).", "r²SCAN single point with band energies, 3 runs (10 atoms, 4×4×4 k-mesh): from 7 s (bands at 30 k-points) to 12 s (bands at 64 k-points) on 4 vCPUs (AMD EPYC), summing to 28 s.", "r²SCAN+SOC single point with band energies (10 atoms, 4×4×4 k-mesh, with a search for the band edges over many further k-points): 6 s on 16 vCPUs (AMD EPYC).", "Together these used 4.5 vCPU-minutes."]}}